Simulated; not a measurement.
{"formula": "LaMg2SnSi", "space_group": "I4mm", "property": "Mössbauer parameters", "of": {"nucleus": "119Sn"}, "method": {"name": "r²SCAN", "program": "dft", "known_error": "In our tests its isomer shifts missed 27 measured ones by 0.12 mm/s on average, and its splittings were typically a quarter off, and too large for tin(II)."}, "notes": ["The parameters are for atoms at rest. Velocities are for the γ ray of 23.87 keV. The splitting has the sign of eQVzz, for the excited level's tabulated quadrupole moment Q of −132 mb (Stone, IAEA, INDC(NDS)-0833, 2021).", "The isomer shift is against CaSnO₃ or SnO₂, from the density at the nucleus by a straight line that is fitted to the measured shifts of 27 sites. How well it ranks similar crystals hasn't been tested.", "Spin–orbit coupling is left out, which can move the gradients at and beside Sn. In our tests it moved some heavy elements' by next to nothing, and Bi's in Bi₂Se₃ by over half."], "structure": {"cell": {"a": 4.459, "c": 12.142}, "sites": [["La", "2a", 0, 0, 0], ["Mg", "4b", 0, 0.5, 0.2367], ["Sn", "2a", 0, 0, 0.3882], ["Si", "2a", 0, 0, 0.6074]], "relaxed_in": "r²SCAN", "starting_structure": "a calculated one from the Open Quantum Materials Database"}, "values": {"sites": {"Sn": {"isomer_shift_mm_per_s": 1.9, "quadrupole_splitting_mm_per_s": -1.39, "Vzz_1e21_V_per_m2": 16.8, "asymmetry": 0, "Vzz_axis": "along c (towards a neighbouring Si)"}}}, "ground_state": {"method": "r²SCAN", "program": "dft", "energy_above_hull_meV_per_atom": 56, "magnetic_order": "none"}, "notes_on_the_results": {"notes": ["By Löwdin's projections, Sn's valence shell holds 1.50 s and 3.61 p electrons, of which the p orbital along the axis of Vzz holds 1.04 electrons, and the two across it 1.29 each on average. These counts move charge from anions to cations, so they compare only between sites with like neighbours, and to about 0.03 electron. In our tests such counts followed large changes of a gradient, but not always those of about 10%. In a few test crystals an s electron was worth about +3.6 mm/s of shift, and a p electron −0.4."]}, "run_times": {"this_property": ["r²SCAN single point with electric field gradients (5 atoms, 3,888 k-points): 12 s on 16 vCPUs (AMD EPYC).", "r²SCAN single point with electric field gradients (5 atoms, 1,600 k-points): 21 s on 4 vCPUs (AMD EPYC).", "r²SCAN single point (5 atoms, 800 k-points): 18 s on 4 vCPUs (AMD EPYC).", "Together these used 5.8 vCPU-minutes."]}}